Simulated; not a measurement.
{"formula": "Li2SiOS2", "space_group": "Cmc2_1", "property": "refractive index and optical absorption", "method": {"name": "r²SCAN by independent particles, moved to HSE06's gap, without excitons, local fields, phonons or spin–orbit coupling", "program": "dft", "known_error": "In our tests on 54 crystals with direct gaps over 1.2 eV, it missed the refractive index measured below the gap by 3% on average, while Abbe numbers were about a quarter too high, and absorption near the edge was often only half the measured."}, "notes": ["Coordinates of k are in the reciprocal axes of the conventional cell.", "The remaining notes are on the crystal's structure and ground state.", "The gap in r²SCAN is typically 20 to 30% too narrow, by our tests."], "structure": {"cell": {"a": 12.35, "b": 6.747, "c": 4.903}, "sites": [["Li", "8b", 0.1635, 0.1566, 0], ["Si", "4a", 0, 0.367, 0.423], ["O", "4a", 0, 0.4213, 0.0932], ["S", "8b", 0.1432, 0.2139, 0.504]], "relaxed_in": "r²SCAN", "starting_structure": "a calculated one, made by putting other elements into a structure from the Materials Project or the Crystallography Open Database and relaxing it with the learned potential PET-OMat"}, "values": {"refractive_index_at_long_wavelengths": 1.88, "electronic_permittivity": 3.54, "refractive_index_at_589_nm": 1.92, "refractive_index_at_589_nm_by_polarisation": {"along a": 2.04, "along b": 1.88, "along c": 1.85}, "birefringence_at_long_wavelengths": 0.172, "birefringence_at_589_nm": 0.193, "abbe_number": 31, "onset_of_direct_absorption_at_1_per_μm_eV": 5.37, "onset_above_band_gap_eV": 0.58, "onset_of_direct_absorption_at_10_per_μm_eV": 5.83, "direct_absorption_at_589_nm_per_μm": 0, "efficiency_of_an_ideal_solar_cell_0.5_μm_thick_by_direct_absorption_percent": 0.0}, "ground_state": {"method": "r²SCAN", "program": "dft", "energy_above_hull_meV_per_atom": 39, "magnetic_order": "none"}, "notes_on_the_results": {"notes": ["Every transition is moved up by 0.65 eV, which makes the least direct gap 4.79 eV, as in HSE06. That is also its band gap.", "The transition across r²SCAN's least direct gap, at the zone-boundary point k = (1, 0, 0), is forbidden or nearly so: its Kane energy 2|p|²/m is under 0.01 eV. The first transition at that point whose mean Kane energy is 1 eV or more lies 0.96 eV higher.", "Direct absorption that is under 1 per μm, but can still matter in a thick piece, begins at the least direct gap of 4.79 eV.", "Some polarisation reaches 1 per μm at 5.28 eV, and at 5.85 eV all of them do, a spread of 0.57 eV. By axis, it is first reached at 5.28 eV along a, 5.72 eV along b and 5.85 eV along c.", "Up to 12 eV, the mean ε₂, smoothed by 0.1 eV, has peaks of 5.8 at 7.5 eV, 5.6 at 8.6 eV and 5.9 at 9.7 eV.", "The onsets share the error of HSE06's gap. In our tests on crystals other than halides to which it gave 4 to 6 eV, HSE06 missed 14 measured band gaps by 0.4 eV on average, nearly always too narrow, and 28 edges of absorption by as much, either way."]}, "run_times": {"this_property": ["HSE06 single point with band energies (12 atoms, 32 k-points, bands at 5 k-points): 14 s on 16 vCPUs (AMD EPYC).", "r²SCAN single point with independent-particle optics (12 atoms, 96 k-points, 48-point k-mesh for the optics, 70 bands, k·p interpolation between the k-points): 47 s on 4 vCPUs (Intel Xeon).", "r²SCAN single point with independent-particle optics (12 atoms, 96 k-points, 1 k-point for the optics, 24 empty bands): 21 s on 4 vCPUs (Intel Xeon).", "Together these used 8.3 vCPU-minutes."]}}